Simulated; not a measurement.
{"formula": "Fr2YAgCl6", "space_group": "Fm-3m", "property": "band gap", "method": {"name": "HSE06, without phonons or spin–orbit coupling, but for the values that name the coupling", "program": "dft"}, "notes": ["The change that spin–orbit coupling makes to the gap is from HSE06 made self-consistent with it.", "The remaining notes are on the crystal's structure and ground state.", "Nearly all the compounds of Fr from which the hull is built are copies of like elements' compounds, so a missing competing phase is likelier than usual."], "values": {"band_gap_eV": 5.3, "gap_type": "indirect", "valence_top_at": "L", "conduction_bottom_at": "Γ", "least_direct_gap_eV": 5.76, "least_direct_gap_at": "L", "band_gap_with_spin_orbit_eV": 5.27, "least_direct_gap_with_spin_orbit_eV": 5.71}, "structure": {"cell": {"a": 10.674}, "sites": [["Fr", "8c", 0.25, 0.25, 0.25], ["Ag", "4a", 0, 0, 0], ["Y", "4b", 0.5, 0.5, 0.5], ["Cl", "24e", 0.2542, 0, 0]], "relaxed_in": "r²SCAN+rVV10", "starting_structure": "a guess, made by putting other elements into another crystal's structure, with its cell estimated from like compounds, by learned potentials and a fit to DFT's volumes"}, "ground_state": {"method": "r²SCAN+rVV10", "program": "dft", "energy_above_hull_meV_per_atom": 0, "band_gap_eV": 4.35, "band_gap_with_spin_orbit_eV": 4.31, "magnetic_order": "none"}, "notes_on_the_results": {"on_the_method": {"known_error": "In our tests on ten ionic halides to which it gave 4 to 6 eV, HSE06 was 1.1 to 2.6 eV narrower than the measured band gap."}}, "run_times": {"this_property": ["HSE06 single point with band energies, 2 runs (10 atoms, 16 k-points): 6 s (bands at 1 k-point) and 17 s (bands at 2 k-points) on 16 vCPUs.", "HSE06+SOC single point with band energies (10 atoms, 16 k-points, bands at 1 k-point): 4.7 min on 32 vCPUs (Intel Xeon).", "Together these used 2.6 vCPU-hours."]}}